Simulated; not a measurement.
{"formula": "BiB3O6", "space_group": "P2_1/c", "property": "electronic permittivity and Born charges", "method": {"name": "HSE06 perturbation theory, with the ions held, on the structure from r²SCAN", "program": "dft", "known_error": "In our tests of HSE06 on 19 crystals without moments, the electronic permittivity was typically 2% from the measured one, and at worst 35% too low."}, "notes": ["The indices and the reflectance, at normal incidence, hold well below the gap and above the vibrations, and the polarisability is by Clausius and Mossotti's relation. A single permittivity is a mean over directions, and the single index and the reflectance follow from the mean electronic permittivity. The principal indices are listed lowest first, and the birefringence is their spread.", "Tensors have x along a and y in the plane of a and b, and a Born tensor is that of the atom at its site's listed position, with a row for each direction of the field. An element's sites are numbered in the structure's order.", "The structure's stability wasn't tested in HSE06.", "The values leave out spin–orbit coupling.", "The remaining notes are on the crystal's structure and ground state.", "With spin–orbit coupling a gap in r²SCAN is usually too narrow, so it needn't be nearer the real one than the gap without."], "values": {"electronic_permittivity": 3.47, "refractive_index": 1.86, "principal_refractive_indices": [1.82, 1.879, 1.891], "birefringence": 0.071, "reflectance_below_the_gap": 0.091, "electronic_polarisability_Å3_per_formula_unit": 11.2, "electronic_permittivity_tensor": [[3.43, 0, -0.11], [0, 3.57, 0], [-0.11, 0, 3.41]], "born_charges_e": [{"site": "Bi", "mean": 4.43, "tensor": [[4.3, 0.15, -0.17], [0.03, 4.96, 0.24], [-0.11, 0.28, 4.02]]}, {"site": "B1", "mean": 2.53, "tensor": [[2.19, -0.01, 0.15], [0.24, 2.67, 0.13], [0.31, 0.17, 2.73]]}, {"site": "B2", "mean": 2.29, "tensor": [[1.84, -0.66, -0.34], [-0.9, 1.7, -0.29], [-0.54, -0.49, 3.33]]}, {"site": "B3", "mean": 2.48, "tensor": [[2.65, -0.4, -0.08], [0.39, 2.53, -0.37], [-0.31, 0, 2.25]]}, {"site": "O1", "mean": -1.75, "tensor": [[-1.33, 0.59, -0.04], [0.63, -1.66, 0.51], [-0.06, 0.6, -2.27]]}, {"site": "O2", "mean": -1.98, "tensor": [[-1.86, -0.21, 0.32], [-0.32, -2.84, 0.03], [0.39, -0.13, -1.25]]}, {"site": "O3", "mean": -1.96, "tensor": [[-1.56, -0.19, -0.01], [-0.11, -1.99, 0.25], [0.03, 0.42, -2.32]]}, {"site": "O4", "mean": -2.23, "tensor": [[-2.58, -0.12, -0.54], [0.03, -2.39, 0.14], [-0.44, 0.15, -1.73]]}, {"site": "O5", "mean": -1.98, "tensor": [[-2.4, -0.44, 0.11], [-0.35, -1.37, -0.76], [0.07, -0.6, -2.18]]}, {"site": "O6", "mean": -1.82, "tensor": [[-1.24, -0.01, 0.59], [0.23, -1.62, -0.09], [0.67, -0.06, -2.59]]}]}, "measured": ["Measured on BiB3O6 (monoclinic, C2): electronic permittivity 2.9 (single crystal, along b, 300 K, polarized IR reflectivity).", "Measured on BiB3O6 (C2): refractive index 1.784 (single crystal, at 1064 nm, middle principal value, 298 K).", "Measured on BiB3O6 (C2): refractive index 1.757 (single crystal, at 1064 nm, least principal value, 298 K)."], "structure": {"cell": {"a": 4.425, "b": 6.735, "c": 14.001, "beta": 95.59}, "sites": [["Bi", "4e", 0.2206, 0.2017, 0.069], ["B", "4e", 0.1216, 0.081, 0.3599], ["B", "4e", 0.1726, 0.6899, 0.7476], ["B", "4e", 0.3436, 0.7409, 0.088], ["O", "4e", 0.0635, 0.1816, 0.2672], ["O", "4e", 0.158, 0.5632, 0.0936], ["O", "4e", 0.233, 0.6187, 0.8406], ["O", "4e", 0.2338, 0.6306, 0.506], ["O", "4e", 0.3413, 0.1891, 0.4273], ["O", "4e", 0.346, 0.6393, 0.6763]], "relaxed_in": "r²SCAN", "starting_structure": "a calculated one from the Materials Project"}, "ground_state": {"method": "r²SCAN", "program": "dft", "energy_above_hull_meV_per_atom": 6, "magnetic_order": "none"}, "notes_on_the_results": {"notes": ["The remaining notes are on the crystal's structure and ground state.", "The crystal lies 6 meV per atom above another structure of this formula, one from the Materials Project in space group Pca2_1.", "Without spin–orbit coupling, a wide gap in r²SCAN of an oxide of Bi is typically within about 10% of the measured edge of absorption."]}, "run_times": {"this_property": ["HSE06 single point (40 atoms, 8 k-points): 35 s on 16 vCPUs (Intel Xeon).", "HSE06 DFPT permittivity and Born charges with their ground state (40 atoms, 8 k-points, further k-points of its own for the field's response): 88 s on 16 vCPUs (AMD EPYC).", "Together these used 33 vCPU-minutes."]}}